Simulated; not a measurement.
{"material": "Rh2Al9", "space_group": "P2_1/c (14)", "method": "Plane-wave PAW DFT in our DFT code, on a perfect, fully ordered crystal, which may really be disordered, or stable only at another pressure or temperature. The main method, r²SCAN, relaxed it at 0 K within its space group, and searched its primitive cell for a lower electronic or magnetic state. Its Fermi surface is in r²SCAN, PBEsol, LAK (the meta-GGA of Lebeda, Aschebrock and Kümmel), HSE06 and r²SCAN with spin–orbit coupling, all from that structure and any moments, with no further search. Spin–orbit coupling is left out unless it's named. The interpolated bands were cut into sheets at a row of energies, for a thermal mean at 295 K, and Chambers's formula was summed over the electrons' semiclassical orbits on them, without magnetic breakdown. Except in any section on phonons, the scattering isn't calculated. Every state is assumed to have either the same mean free path λ or the same relaxation time, whose size then cancels from the weak-field Hall coefficient. In r²SCAN, PBEsol, LAK and r²SCAN with spin–orbit coupling the sheets are the program's coarser ones, since the run with the usual ones failed. The Hall tensors for assumed scattering in r²SCAN, PBEsol, LAK and r²SCAN with spin–orbit coupling, at 295 K, and any bands' parts of them, come instead from further runs, in which our own code summed the weak-field limit of Chambers's formula over the sheets' triangles, with no orbits. Those sheets were cut at the usual accuracy, though in PBEsol, LAK and r²SCAN with spin–orbit coupling without the program's optional refinement.", "definitions": "The Hall tensor R is that of E = (R B) × J, and is negative for electrons. Its mean is a third of its trace. The Hall density is 1/|eR|, from that mean, and counts the carriers only for a single round pocket. ρλ is the resistivity times an equal path, and its mean is that of the mean conductivity. The Hall mobility is the size of the mean R over the mean resistivity, so in an anisotropic metal it mixes directions. It's left out where the anisotropy is extreme, or puts it above the mobility for every choice of axes. The ballistic conductance is per area of the named plane. x lies along a, y in the plane of a and b, and z at right angles to both.", "tests": "Our tests, as shares of a Hall tensor's largest component (or of 0.5e-10 m³/C, if that is more), for assumed scattering: in the main method, finer meshes and sheets moved about 4,000 metals' tensors at 0 K by a median 0.3%, about one in 100 by over 10%, and the worst by 56%. Our own sum over the triangles stands in for the orbits where the usual sheets failed, where ρλ differs over tenfold between directions, or where the tensors at 0 and 295 K lie very far apart. In PBEsol, VASP with BoltzTraP2 repeated 131 cells of up to 8 atoms within a median 2.5% for equal paths and 5% for equal times, though a tenth were over about 20% off, and the worst 73%. The finer settings moved the mean transverse magnetoresistance at 100 T nm by a median 0.3% of itself and up to 20%, where it's over 0.001%. HSE06's k-mesh is twice as coarse as the others', and neither it nor the phonons' meshes were tested.", "lab_check": "Our Hall coefficients missed their lab check, which was fixed beforehand for equal paths. In 15 nonmagnetic compounds at room temperature, two of them silicides and none an aluminide, the main method's differed from the measured ones by a median 59%, with one sign wrong, and 5 of 14 elements' signs were wrong too. For equal times the compounds' differed by 57%, with no sign wrong. With the phonons' own scattering they differed by 39%, with no sign wrong, in the 14 that gave a value. Most of the measurements are of films or were read off figures, and three doubtful ones were left out. Other studies of three of our worst misses, which we looked for only afterwards, differ from those used by up to tenfold and lie nearer to ours, so these figures may overstate our errors up to twofold.", "series": ["Crystals in P2_1/c with 2+4+4+4+4 Al and 4 X in the primitive cell: Hall coefficients"], "doubts": ["Some of these results are doubtful; see the notes after them."], "with_the_phonons'_scattering": "Its phonons weren't calculated, so its stability is unchecked too.", "Hall_coefficient_at_295_K_for_assumed_scattering_1e-10_m3_C": {"r²SCAN": {"equal_mean_free_paths": {"xx": 4.87, "xz": -2.03, "yy": 1.81, "zx": -1.53, "zz": 7.03, "mean": 4.57}, "equal_relaxation_times": {"xx": 1.36, "xz": 1.21, "yy": 1.09, "zx": 0.558, "zz": 5.12, "mean": 2.52}}, "PBEsol": {"equal_mean_free_paths": {"xx": 4.9, "xz": -2.04, "yy": 1.92, "zx": -1.52, "zz": 6.82, "mean": 4.55}, "equal_relaxation_times": {"xx": 1.92, "xz": 0.997, "yy": 1.53, "zx": 0.437, "zz": 5.51, "mean": 2.99}}, "LAK": {"equal_mean_free_paths": {"xx": 5.39, "xz": -2.09, "yy": 1.82, "zx": -1.61, "zz": 6.98, "mean": 4.73}, "equal_relaxation_times": {"xx": 1.57, "xz": 1.27, "yy": 1.05, "zx": 0.611, "zz": 5.02, "mean": 2.54}}, "HSE06": {"equal_mean_free_paths": {"xx": 6.35, "xz": -2.99, "yy": 2.7, "zx": -2.1, "zz": 8.55, "mean": 5.87}, "equal_relaxation_times": {"xx": 1.89, "xz": 1.6, "yy": 1.97, "zx": 0.768, "zz": 5.58, "mean": 3.15}}, "r²SCAN with spin–orbit coupling": {"equal_mean_free_paths": {"xx": 5.03, "xz": -1.86, "yy": 1.77, "zx": -1.43, "zz": 6.98, "mean": 4.59}, "equal_relaxation_times": {"xx": 1.55, "xz": 1.47, "yy": 1.07, "zx": 0.755, "zz": 5.14, "mean": 2.58}}}, "its_mean_for_equal_paths": {"sign": "All 5 methods with a value have it positive, though they share that assumption.", "range_across_methods_1e-10_m3_C": 1.32, "as_percent_of_their_mean_size": 27.0}, "from_that_mean": {"r²SCAN": {"sign": "as of holes", "Hall_density_1e22_per_cm3": 1.37, "Hall_density_per_atom": 0.218, "Hall_mobility_for_each_nm_of_path_cm2_V_s": 1.78}, "PBEsol": {"sign": "as of holes", "Hall_density_1e22_per_cm3": 1.37, "Hall_density_per_atom": 0.219, "Hall_mobility_for_each_nm_of_path_cm2_V_s": 1.8}, "LAK": {"sign": "as of holes", "Hall_density_1e22_per_cm3": 1.32, "Hall_density_per_atom": 0.211, "Hall_mobility_for_each_nm_of_path_cm2_V_s": 1.84}, "HSE06": {"sign": "as of holes", "Hall_density_1e22_per_cm3": 1.06, "Hall_density_per_atom": 0.17, "Hall_mobility_for_each_nm_of_path_cm2_V_s": 2.16}, "r²SCAN with spin–orbit coupling": {"sign": "as of holes", "Hall_density_1e22_per_cm3": 1.36, "Hall_density_per_atom": 0.217, "Hall_mobility_for_each_nm_of_path_cm2_V_s": 1.78}}, "by_band_in_r²SCAN_for_equal_paths": {"about": "The bands near the Fermi level, upwards in energy, but for those with next to no part. Two that a screw axis sticks together on a face of the zone count as one.", "bands": [{"percent_of_the_conductivity": 4.5, "part_of_the_mean_Hall_coefficient_1e-10_m3_C": 2.83}, {"percent_of_the_conductivity": 93.9, "part_of_the_mean_Hall_coefficient_1e-10_m3_C": 2.73}, {"percent_of_the_conductivity": 1.6, "part_of_the_mean_Hall_coefficient_1e-10_m3_C": -0.989}]}, "magnetoresistance": {"about": "The rise of the resistivity in a field, in % and to no finer than 0.001, for equal paths. It depends only on the field times the path. A mean is over fields and currents along x, y and z. These values have no lab check.", "transverse_mean": {"r²SCAN": {"100 T nm": 3.8, "1000 T nm": 72.0}, "PBEsol": {"100 T nm": 3.9, "1000 T nm": 73.0}, "LAK": {"100 T nm": 3.8, "1000 T nm": 72.0}, "HSE06": {"100 T nm": 3.3, "1000 T nm": 66.0}, "r²SCAN with spin–orbit coupling": {"100 T nm": 4.1, "1000 T nm": 81.0}}, "longitudinal_mean": {"r²SCAN": {"100 T nm": 2.4, "1000 T nm": 37.0}, "PBEsol": {"100 T nm": 2.3, "1000 T nm": 37.0}, "LAK": {"100 T nm": 2.4, "1000 T nm": 37.0}, "HSE06": {"100 T nm": 2.0, "1000 T nm": 32.0}, "r²SCAN with spin–orbit coupling": {"100 T nm": 2.3, "1000 T nm": 34.0}}, "in_r²SCAN_at_100_T_nm": {"field along x": {"current along x": 1.9, "current along y": 3.1, "current along z": 3.6}, "field along y": {"current along x": 3.7, "current along y": 2.6, "current along z": 5.0}, "field along z": {"current along x": 3.2, "current along y": 4.3, "current along z": 2.6}}}, "Fermi_surface": {"r²SCAN": {"rho_lambda_1e-16_ohm_m2": {"xx": 19.5, "xz": -0.327, "yy": 36.4, "zx": -0.327, "zz": 26.3, "mean": 25.7}, "mean_speed_1e5_m_s": 6.35, "ballistic_conductance_1e15_S_m2": {"(001)": 0.3, "(100)": 0.351, "(010)": 0.237, "(110)": 0.298, "(101)": 0.31, "(011)": 0.255, "(111)": 0.299}}, "PBEsol": {"rho_lambda_1e-16_ohm_m2": {"xx": 18.8, "xz": -0.172, "yy": 36.7, "zx": -0.172, "zz": 25.9, "mean": 25.2}, "mean_speed_1e5_m_s": 6.02, "ballistic_conductance_1e15_S_m2": {"(001)": 0.305, "(100)": 0.361, "(010)": 0.237, "(110)": 0.304, "(101)": 0.318, "(011)": 0.257, "(111)": 0.303}}, "LAK": {"rho_lambda_1e-16_ohm_m2": {"xx": 19.6, "xz": -0.32, "yy": 36.5, "zx": -0.32, "zz": 26.3, "mean": 25.7}, "mean_speed_1e5_m_s": 6.42, "ballistic_conductance_1e15_S_m2": {"(001)": 0.299, "(100)": 0.349, "(010)": 0.236, "(110)": 0.297, "(101)": 0.308, "(011)": 0.254, "(111)": 0.298}}, "HSE06": {"rho_lambda_1e-16_ohm_m2": {"xx": 19.9, "xz": 0.0435, "yy": 40.0, "zx": 0.0435, "zz": 28.4, "mean": 27.2}, "mean_speed_1e5_m_s": 6.96, "ballistic_conductance_1e15_S_m2": {"(001)": 0.279, "(100)": 0.338, "(010)": 0.218, "(110)": 0.283, "(101)": 0.293, "(011)": 0.236, "(111)": 0.28}}, "r²SCAN with spin–orbit coupling": {"rho_lambda_1e-16_ohm_m2": {"xx": 19.6, "xz": -0.244, "yy": 36.8, "zx": -0.244, "zz": 26.4, "mean": 25.8}, "mean_speed_1e5_m_s": 6.28, "ballistic_conductance_1e15_S_m2": {"(001)": 0.298, "(100)": 0.349, "(010)": 0.234, "(110)": 0.296, "(101)": 0.308, "(011)": 0.252, "(111)": 0.297}}}, "at_0_K": {"Hall_coefficient_1e-10_m3_C": {"r²SCAN": {"equal_mean_free_paths": {"xx": 6.5, "xz": -3.85, "yy": 1.42, "zx": -2.84, "zz": 8.58, "mean": 5.5}, "equal_relaxation_times": {"xx": 2.02, "xz": 1.08, "yy": 1.04, "zx": 0.453, "zz": 5.9, "mean": 2.99}}}, "largest_change_of_a_component_with_finer_meshes_and_sheets_in_r²SCAN": {"equal_mean_free_paths": {"1e-10_m3_C": 0.016, "percent_of_the_largest_component": 0.2}, "equal_relaxation_times": {"1e-10_m3_C": 0.007, "percent_of_the_largest_component": 0.1}}}, "copper_calculated_likewise": {"Hall_coefficient_at_295_K_1e-10_m3_C": {"with_the_phonons'_scattering": {"r²SCAN": -0.399, "PBEsol": -0.389, "RPBE": -0.477}, "equal_mean_free_paths": {"r²SCAN": -0.357, "PBEsol": -0.358, "LAK": -0.35, "HSE06": -0.375}, "equal_relaxation_times": {"r²SCAN": -0.452, "PBEsol": -0.453, "LAK": -0.444, "HSE06": -0.472}}, "transverse_magnetoresistance_at_100_T_nm_percent": {"r²SCAN": 0.027, "PBEsol": 0.027, "LAK": 0.027, "HSE06": 0.028}}, "structure_in_r²SCAN": {"conventional_cell": {"lengths_A": [6.3256, 6.4246, 8.6761], "angles_deg": [90.0, 95.18, 90.0]}, "primitive_vectors_A": [[6.3256, 0.0, 0.0], [0.0, 6.4246, 0.0], [-0.7834, 0.0, 8.6407]], "fractional_sites": [["Rh", 0.2638, 0.1229, 0.8312], ["Rh", 0.7362, 0.6229, 0.6688], ["Rh", 0.7362, 0.8771, 0.1688], ["Rh", 0.2638, 0.3771, 0.3312], ["Al", 0.0, 0.0, 0.0], ["Al", 0.0, 0.5, 0.5], ["Al", 0.0966, 0.7122, 0.2264], ["Al", 0.9034, 0.2122, 0.2736], ["Al", 0.9034, 0.2878, 0.7736], ["Al", 0.0966, 0.7878, 0.7264], ["Al", 0.2132, 0.1063, 0.5395], ["Al", 0.7868, 0.6063, 0.9605], ["Al", 0.7868, 0.8937, 0.4605], ["Al", 0.2132, 0.3937, 0.0395], ["Al", 0.3884, 0.6955, 0.4965], ["Al", 0.6116, 0.1955, 0.0035], ["Al", 0.6116, 0.3045, 0.5035], ["Al", 0.3884, 0.8045, 0.9965], ["Al", 0.4019, 0.0224, 0.2698], ["Al", 0.5981, 0.5224, 0.2302], ["Al", 0.5981, 0.9776, 0.7302], ["Al", 0.4019, 0.4776, 0.7698]]}, "notes_on_the_results": {"doubts": ["In HSE06 the program warned of a possible lower state, with a gap or unpaired spins, though true metals can get that warning too. None was searched for."]}, "run_times": ["r²SCAN relaxation of the crystal, with a search for lower electronic states, in our DFT code (22 atoms): 266 s on 32 vCPUs (AMD EPYC).", "r²SCAN Fermi sheets at 295 K, with their orbits in a magnetic field, in our DFT code, in which at least one calculation stopped for want of memory: 247 s on 16 vCPUs (AMD EPYC).", "r²SCAN Fermi sheets at 295 K, with their orbits in a magnetic field, in our DFT code (22 atoms): 57 s on 16 vCPUs (AMD EPYC).", "r²SCAN Fermi sheets at 0 K, with their orbits in a magnetic field, in our DFT code, 2 runs (22 atoms): 107 to 205 s each on 16 vCPUs (Intel Xeon).", "PBEsol Fermi sheets at 295 K, with their orbits in a magnetic field, in our DFT code, in which at least one calculation stopped for want of memory: 518 s on 16 vCPUs (AMD EPYC 9755).", "PBEsol Fermi sheets at 295 K, with their orbits in a magnetic field, in our DFT code (22 atoms): 62 s on 16 vCPUs (AMD EPYC).", "LAK Fermi sheets at 295 K, with their orbits in a magnetic field, in our DFT code, in which at least one calculation stopped for want of memory: 315 s on 16 vCPUs (AMD EPYC).", "LAK Fermi sheets at 295 K, with their orbits in a magnetic field, in our DFT code (22 atoms): 101 s on 16 vCPUs (AMD EPYC).", "HSE06 Fermi sheets at 295 K, with their orbits in a magnetic field, in our DFT code (22 atoms): 824 s on 16 vCPUs (Intel Xeon).", "r²SCAN with spin–orbit coupling Fermi sheets at 295 K, with their orbits in a magnetic field, in our DFT code, in which at least one calculation stopped for want of memory: 1,331 s on 16 vCPUs (AMD EPYC 9755).", "r²SCAN with spin–orbit coupling Fermi sheets at 295 K, with their orbits in a magnetic field, in our DFT code (22 atoms): 132 s on 16 vCPUs (AMD EPYC).", "r²SCAN Fermi sheets at 295 K, for the sum over their triangles, in our DFT code (22 atoms): 514 s on 16 vCPUs (AMD EPYC).", "PBEsol Fermi sheets at 295 K, for the sum over their triangles, in our DFT code (22 atoms): 113 s on 16 vCPUs (Intel Xeon).", "LAK Fermi sheets at 295 K, for the sum over their triangles, in our DFT code (22 atoms): 84 s on 16 vCPUs (AMD EPYC).", "r²SCAN with spin–orbit coupling Fermi sheets at 295 K, for the sum over their triangles, in our DFT code (22 atoms): 221 s on 16 vCPUs (AMD EPYC)."]}